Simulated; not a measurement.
{"series": "Adatoms at an A step (with a square microfacet) of Rh(111)", "what_changes": "the adatom", "about": "These values are gathered from the members' own records, and the series may have further members that aren't given here. A pair of members is compared in the methods that have both. The methods disagree on it if two put it in opposite orders, each by more than any stated margin, and it's otherwise too close to tell if one is within that margin. Signs are counted likewise. A percentage is null where the mean size is within the margin. Agreement between methods doesn't show that they're right.", "quantities": [{"quantity": "barrier for hopping along the step's foot, in eV", "methods_and_checks": ["Plane-wave PAW in the DFT code. Sites and paths were searched on a learned potential that was corrected to each member's first method, and were converged in every semilocal one, while any hybrid's values are single points. The steps lie only four to six rows apart, and wider terraces weren't tried. That, the slab's thinness and its k-mesh can each move a small value by a large part of itself. A barrier for hopping is the highest saddle on the lowest route that was found from the adatom's lowest site to a copy of it, less that site's energy. Against 5 measured barriers along steps, r²SCAN+rVV10's median error is 35% (0.27 eV), and against 10 measured Ehrlich–Schwoebel barriers it is 0.15 eV (120% of their mean size), with 0.68 eV the worst. PBEsol's are 39% and 136%, and RPBE's 30% and 98%. Always guessing the median measured value would err by 18% and 0.05 eV (44%), so both miss our marks. It was noticed afterwards that one measured descent probably counts from a trap at the step's brink. Counted so, r²SCAN+rVV10's median error falls to 0.10 eV (85%), which still misses. Real steps have kinks, at which descent can be easier."], "members": [{"member": "Mg", "note": "Its own record lists a doubt.", "PBEsol": 0.296, "r²SCAN+rVV10": 0.305, "RPBE": 0.293}, {"member": "Al", "note": "Its own record lists a doubt.", "PBEsol": 0.604, "r²SCAN+rVV10": 0.606, "RPBE": 0.576}, {"member": "Ti", "note": "Its own record lists a doubt.", "PBEsol": 0.472, "r²SCAN+rVV10": 0.457, "RPBE": 0.445}, {"member": "Cr", "note": "Its own record lists a doubt.", "PBEsol": 0.55, "r²SCAN+rVV10": 0.415, "RPBE": 0.439}, {"member": "Mn", "note": "Its own record lists a doubt.", "PBEsol": 0.48, "r²SCAN+rVV10": 0.414, "RPBE": 0.405}, {"member": "Fe", "note": "Its own record lists a doubt.", "PBEsol": 0.639, "r²SCAN+rVV10": 0.525, "RPBE": 0.545}, {"member": "Co", "note": "Its own record lists a doubt.", "PBEsol": 0.729, "r²SCAN+rVV10": 0.57, "RPBE": 0.608}, {"member": "Ni", "note": "Its own record lists a doubt.", "PBEsol": 0.671, "r²SCAN+rVV10": 0.6, "RPBE": 0.564}, {"member": "Cu", "note": "Its own record lists a doubt.", "PBEsol": 0.523, "r²SCAN+rVV10": 0.501, "RPBE": 0.426}, {"member": "Zn", "note": "Its own record lists a doubt.", "PBEsol": 0.477, "r²SCAN+rVV10": 0.475, "RPBE": 0.398}, {"member": "Zr", "note": "Its own record lists a doubt.", "PBEsol": 0.391, "r²SCAN+rVV10": 0.37, "RPBE": 0.375}, {"member": "Nb", "note": "Its own record lists a doubt.", "PBEsol": 0.648, "r²SCAN+rVV10": 0.623, "RPBE": 0.614}, {"member": "Mo", "note": "Its own record lists a doubt, and the adatom is only metastable on the surface.", "PBEsol": 0.857, "r²SCAN+rVV10": 0.833, "RPBE": 0.797}, {"member": "Ru", "note": "Its own record lists a doubt.", "PBEsol": 0.884, "r²SCAN+rVV10": 0.675, "RPBE": 0.732}, {"member": "Rh", "note": "Its own record lists a doubt.", "PBEsol": 0.783, "r²SCAN+rVV10": 0.733, "RPBE": 0.677}, {"member": "Pd", "note": "Its own record lists a doubt.", "PBEsol": 0.544, "r²SCAN+rVV10": 0.5, "RPBE": 0.436}, {"member": "Ag", "note": "Its own record lists a doubt.", "PBEsol": 0.326, "r²SCAN+rVV10": 0.294, "RPBE": 0.236}, {"member": "In", "note": "Its own record lists a doubt.", "PBEsol": 0.381, "r²SCAN+rVV10": 0.371, "RPBE": 0.307}, {"member": "Sn", "note": "Its own record lists a doubt.", "PBEsol": 0.468, "r²SCAN+rVV10": 0.457, "RPBE": 0.404}, {"member": "Sb", "note": "Its own record lists a doubt.", "PBEsol": 0.564, "r²SCAN+rVV10": 0.555, "RPBE": 0.511}, {"member": "Hf", "note": "Its own record lists a doubt.", "PBEsol": 0.451, "r²SCAN+rVV10": 0.446, "RPBE": 0.434}, {"member": "Ta", "note": "Its own record lists a doubt, and the adatom is only metastable on the surface.", "PBEsol": 0.702, "r²SCAN+rVV10": 0.69, "RPBE": 0.671}, {"member": "W", "note": "Its own record lists a doubt, and the adatom is only metastable on the surface.", "PBEsol": 0.915, "r²SCAN+rVV10": 0.899, "RPBE": 0.857}, {"member": "Ir", "note": "Its own record lists a doubt, and the adatom is only metastable on the surface.", "PBEsol": 0.953, "r²SCAN+rVV10": 0.901, "RPBE": 0.848}, {"member": "Pt", "note": "Its own record lists a doubt.", "PBEsol": 0.71, "r²SCAN+rVV10": 0.666, "RPBE": 0.6}, {"member": "Au", "note": "Its own record lists a doubt.", "PBEsol": 0.443, "r²SCAN+rVV10": 0.403, "RPBE": 0.333}, {"member": "Bi", "note": "Its own record lists a doubt.", "PBEsol": 0.444, "r²SCAN+rVV10": 0.436, "RPBE": 0.398}], "agreement": {"margin": 0.02, "all methods": {"on_each_member's_sign": {"agree": 27, "disagree": 0}, "on_each_pair's_order": {"agree": 293, "disagree": 20, "too_close_to_tell": 38}}, "r²SCAN+rVV10 against PBEsol": {"on_each_member's_sign": {"agree": 27, "disagree": 0}, "on_each_pair's_order": {"agree": 305, "disagree": 17, "too_close_to_tell": 29}, "mean_difference": -0.0439, "mean_absolute_difference_as_percent_of_the_mean_size": 7.6, "mean_absolute_difference_in_changes_between_members_as_percent_of_their_mean_size": 25.2}, "RPBE against PBEsol": {"on_each_member's_sign": {"agree": 27, "disagree": 0}, "on_each_pair's_order": {"agree": 307, "disagree": 8, "too_close_to_tell": 36}, "mean_difference": -0.0732, "mean_absolute_difference_as_percent_of_the_mean_size": 12.4, "mean_absolute_difference_in_changes_between_members_as_percent_of_their_mean_size": 21.4}}}, {"quantity": "Ehrlich–Schwoebel barrier, by a hop, in eV", "methods_and_checks": ["Plane-wave PAW in the DFT code. Sites and paths were searched on a learned potential that was corrected to each member's first method, and were converged in every semilocal one, while any hybrid's values are single points. The steps lie only four to six rows apart, and wider terraces weren't tried. That, the slab's thinness and its k-mesh can each move a small value by a large part of itself. An Ehrlich–Schwoebel barrier is the descent's saddle less that of the terrace's hop. Against 5 measured barriers along steps, r²SCAN+rVV10's median error is 35% (0.27 eV), and against 10 measured Ehrlich–Schwoebel barriers it is 0.15 eV (120% of their mean size), with 0.68 eV the worst. PBEsol's are 39% and 136%, and RPBE's 30% and 98%. Always guessing the median measured value would err by 18% and 0.05 eV (44%), so both miss our marks. It was noticed afterwards that one measured descent probably counts from a trap at the step's brink. Counted so, r²SCAN+rVV10's median error falls to 0.10 eV (85%), which still misses. Real steps have kinks, at which descent can be easier."], "members": [{"member": "Mg", "note": "Its own record lists a doubt.", "PBEsol": 0.462, "r²SCAN+rVV10": 0.488, "RPBE": 0.396}, {"member": "Al", "note": "Its own record lists a doubt.", "PBEsol": 0.421, "r²SCAN+rVV10": 0.433, "RPBE": 0.355}, {"member": "Ti", "note": "Its own record lists a doubt.", "PBEsol": 0.722, "r²SCAN+rVV10": 0.741, "RPBE": 0.669}, {"member": "Cr", "note": "Its own record lists a doubt.", "PBEsol": 0.538, "r²SCAN+rVV10": 0.546, "RPBE": 0.454}, {"member": "Mn", "note": "Its own record lists a doubt.", "PBEsol": 0.514, "r²SCAN+rVV10": 0.509, "RPBE": 0.423}, {"member": "Fe", "note": "Its own record lists a doubt.", "PBEsol": 0.55, "r²SCAN+rVV10": 0.567, "RPBE": 0.465}, {"member": "Co", "note": "Its own record lists a doubt.", "PBEsol": 0.467, "r²SCAN+rVV10": 0.475, "RPBE": 0.358}, {"member": "Ni", "note": "Its own record lists a doubt.", "PBEsol": 0.448, "RPBE": 0.344}, {"member": "Cu", "note": "Its own record lists a doubt.", "PBEsol": 0.342, "r²SCAN+rVV10": 0.378, "RPBE": 0.251}, {"member": "Zn", "note": "Its own record lists a doubt.", "PBEsol": 0.208, "r²SCAN+rVV10": 0.244, "RPBE": 0.119}, {"member": "Zr", "note": "Its own record lists a doubt.", "PBEsol": 0.905, "r²SCAN+rVV10": 0.909, "RPBE": 0.821}, {"member": "Nb", "note": "Its own record lists a doubt.", "PBEsol": 0.998, "r²SCAN+rVV10": 1.005, "RPBE": 0.914}, {"member": "Mo", "note": "Its own record lists a doubt, and the adatom is only metastable on the surface.", "PBEsol": 0.936, "r²SCAN+rVV10": 0.743, "RPBE": 0.786}, {"member": "Ru", "note": "Its own record lists a doubt.", "PBEsol": 0.598, "r²SCAN+rVV10": 0.543, "RPBE": 0.459}, {"member": "Rh", "note": "Its own record lists a doubt.", "PBEsol": 0.551, "r²SCAN+rVV10": 0.491, "RPBE": 0.425}, {"member": "Pd", "note": "Its own record lists a doubt.", "PBEsol": 0.49, "r²SCAN+rVV10": 0.499, "RPBE": 0.374}, {"member": "Ag", "note": "Its own record lists a doubt.", "PBEsol": 0.312, "r²SCAN+rVV10": 0.364, "RPBE": 0.213}, {"member": "In", "note": "Its own record lists a doubt.", "PBEsol": 0.26, "r²SCAN+rVV10": 0.29, "RPBE": 0.19}, {"member": "Sn", "note": "Its own record lists a doubt.", "PBEsol": 0.405, "r²SCAN+rVV10": 0.431, "RPBE": 0.333}, {"member": "Sb", "note": "Its own record lists a doubt.", "PBEsol": 0.456, "r²SCAN+rVV10": 0.482, "RPBE": 0.381}, {"member": "Hf", "note": "Its own record lists a doubt.", "PBEsol": 0.985, "r²SCAN+rVV10": 1.023, "RPBE": 0.895}, {"member": "Ta", "note": "Its own record lists a doubt, and the adatom is only metastable on the surface.", "PBEsol": 1.125, "r²SCAN+rVV10": 1.175, "RPBE": 1.024}, {"member": "W", "note": "Its own record lists a doubt, and the adatom is only metastable on the surface.", "PBEsol": 1.13, "r²SCAN+rVV10": 1.039, "RPBE": 0.991}, {"member": "Ir", "note": "Its own record lists a doubt, and the adatom is only metastable on the surface.", "PBEsol": 0.422, "r²SCAN+rVV10": 0.416, "RPBE": 0.303}, {"member": "Pt", "note": "Its own record lists a doubt.", "PBEsol": 0.337, "r²SCAN+rVV10": 0.332, "RPBE": 0.228}, {"member": "Au", "note": "Its own record lists a doubt.", "PBEsol": 0.145, "r²SCAN+rVV10": 0.174, "RPBE": 0.042}, {"member": "Bi", "note": "Its own record lists a doubt.", "PBEsol": 0.456, "r²SCAN+rVV10": 0.486, "RPBE": 0.373}], "agreement": {"margin": 0.02, "all methods": {"on_each_member's_sign": {"agree": 27, "disagree": 0}, "on_each_pair's_order": {"agree": 309, "disagree": 4, "too_close_to_tell": 38}}, "RPBE against PBEsol": {"on_each_member's_sign": {"agree": 27, "disagree": 0}, "on_each_pair's_order": {"agree": 318, "disagree": 2, "too_close_to_tell": 31}, "mean_difference": -0.0962, "mean_absolute_difference_as_percent_of_the_mean_size": 17.1, "mean_absolute_difference_in_changes_between_members_as_percent_of_their_mean_size": 9.1}, "r²SCAN+rVV10 against PBEsol": {"on_each_member's_sign": {"agree": 26, "disagree": 0}, "on_each_pair's_order": {"agree": 293, "disagree": 3, "too_close_to_tell": 29}, "mean_difference": 0.00185, "mean_absolute_difference_as_percent_of_the_mean_size": 6.0, "mean_absolute_difference_in_changes_between_members_as_percent_of_their_mean_size": 15.4}}}, {"quantity": "Ehrlich–Schwoebel barrier, by exchange, in eV", "methods_and_checks": ["Plane-wave PAW in the DFT code. Sites and paths were searched on a learned potential that was corrected to each member's first method, and were converged in every semilocal one, while any hybrid's values are single points. The steps lie only four to six rows apart, and wider terraces weren't tried. That, the slab's thinness and its k-mesh can each move a small value by a large part of itself. An Ehrlich–Schwoebel barrier is the descent's saddle less that of the terrace's hop. Against 5 measured barriers along steps, r²SCAN+rVV10's median error is 35% (0.27 eV), and against 10 measured Ehrlich–Schwoebel barriers it is 0.15 eV (120% of their mean size), with 0.68 eV the worst. PBEsol's are 39% and 136%, and RPBE's 30% and 98%. Always guessing the median measured value would err by 18% and 0.05 eV (44%), so both miss our marks. It was noticed afterwards that one measured descent probably counts from a trap at the step's brink. Counted so, r²SCAN+rVV10's median error falls to 0.10 eV (85%), which still misses. Real steps have kinks, at which descent can be easier."], "members": [{"member": "Mg", "note": "Its own record lists a doubt.", "PBEsol": 1.021, "r²SCAN+rVV10": 0.96, "RPBE": 0.794}, {"member": "Al", "note": "Its own record lists a doubt.", "PBEsol": 0.4, "r²SCAN+rVV10": 0.377, "RPBE": 0.279}, {"member": "Ti", "note": "Its own record lists a doubt.", "PBEsol": 0.395, "r²SCAN+rVV10": 0.357, "RPBE": 0.289}, {"member": "Cr", "note": "Its own record lists a doubt.", "PBEsol": 0.323, "r²SCAN+rVV10": 0.626, "RPBE": 0.406}, {"member": "Mn", "note": "Its own record lists a doubt.", "PBEsol": 0.63, "r²SCAN+rVV10": 0.751, "RPBE": 0.588}, {"member": "Fe", "note": "Its own record lists a doubt.", "PBEsol": 0.439, "r²SCAN+rVV10": 0.449, "RPBE": 0.383}, {"member": "Co", "note": "Its own record lists a doubt.", "PBEsol": 0.395, "r²SCAN+rVV10": 0.421, "RPBE": 0.354}, {"member": "Ni", "note": "Its own record lists a doubt.", "PBEsol": 0.519, "r²SCAN+rVV10": 0.463, "RPBE": 0.459}, {"member": "Cu", "note": "Its own record lists a doubt.", "PBEsol": 0.774, "r²SCAN+rVV10": 0.699, "RPBE": 0.708}, {"member": "Zn", "note": "Its own record lists a doubt.", "PBEsol": 0.725, "r²SCAN+rVV10": 0.661, "RPBE": 0.652}, {"member": "Zr", "note": "Its own record lists a doubt.", "PBEsol": 0.45, "r²SCAN+rVV10": 0.45, "RPBE": 0.354}, {"member": "Nb", "note": "Its own record lists a doubt.", "PBEsol": 0.145, "r²SCAN+rVV10": 0.154, "RPBE": 0.133}, {"member": "Mo", "note": "Its own record lists a doubt, and the adatom is only metastable on the surface.", "PBEsol": -0.031, "r²SCAN+rVV10": -0.032, "RPBE": -0.048}, {"member": "Ru", "note": "Its own record lists a doubt.", "PBEsol": 0.01, "r²SCAN+rVV10": 0.175, "RPBE": 0.059}, {"member": "Rh", "note": "Its own record lists a doubt.", "PBEsol": 0.244, "r²SCAN+rVV10": 0.213, "RPBE": 0.243}, {"member": "Pd", "note": "Its own record lists a doubt.", "PBEsol": 0.683, "r²SCAN+rVV10": 0.601, "RPBE": 0.659}, {"member": "In", "note": "Its own record lists a doubt.", "PBEsol": 0.824, "r²SCAN+rVV10": 0.797, "RPBE": 0.787}, {"member": "Sn", "note": "Its own record lists a doubt.", "PBEsol": 0.71, "r²SCAN+rVV10": 0.69, "RPBE": 0.639}, {"member": "Sb", "note": "Its own record lists a doubt.", "PBEsol": 0.553, "r²SCAN+rVV10": 0.528, "RPBE": 0.462}, {"member": "Hf", "note": "Its own record lists a doubt.", "PBEsol": 0.399, "r²SCAN+rVV10": 0.384, "RPBE": 0.309}, {"member": "Ta", "note": "Its own record lists a doubt, and the adatom is only metastable on the surface.", "PBEsol": 0.094, "r²SCAN+rVV10": 0.096, "RPBE": 0.048}, {"member": "W", "note": "Its own record lists a doubt, and the adatom is only metastable on the surface.", "PBEsol": -0.091, "r²SCAN+rVV10": -0.082, "RPBE": -0.098}, {"member": "Ir", "note": "Its own record lists a doubt, and the adatom is only metastable on the surface.", "PBEsol": -0.148, "r²SCAN+rVV10": -0.095, "RPBE": -0.122}, {"member": "Pt", "note": "Its own record lists a doubt.", "PBEsol": 0.238, "r²SCAN+rVV10": 0.193, "RPBE": 0.256}, {"member": "Au", "note": "Its own record lists a doubt.", "PBEsol": 0.713, "r²SCAN+rVV10": 0.651, "RPBE": 0.7}, {"member": "Bi", "note": "Its own record lists a doubt.", "PBEsol": 0.733, "r²SCAN+rVV10": 0.701, "RPBE": 0.626}], "agreement": {"margin": 0.02, "all methods": {"on_each_member's_sign": {"agree": 25, "disagree": 0, "too_close_to_tell": 1}, "on_each_pair's_order": {"agree": 281, "disagree": 21, "too_close_to_tell": 23}}, "r²SCAN+rVV10 against PBEsol": {"on_each_member's_sign": {"agree": 25, "disagree": 0, "too_close_to_tell": 1}, "on_each_pair's_order": {"agree": 288, "disagree": 17, "too_close_to_tell": 20}, "mean_difference": 0.00158, "mean_absolute_difference_as_percent_of_the_mean_size": 11.6, "mean_absolute_difference_in_changes_between_members_as_percent_of_their_mean_size": 22.1}, "RPBE against PBEsol": {"on_each_member's_sign": {"agree": 25, "disagree": 0, "too_close_to_tell": 1}, "on_each_pair's_order": {"agree": 297, "disagree": 7, "too_close_to_tell": 21}, "mean_difference": -0.0472, "mean_absolute_difference_as_percent_of_the_mean_size": 13.5, "mean_absolute_difference_in_changes_between_members_as_percent_of_their_mean_size": 19.3}}}, {"quantity": "energy at the step's foot, from the terrace, in eV", "methods_and_checks": ["Plane-wave PAW in the DFT code. Sites and paths were searched on a learned potential that was corrected to each member's first method, and were converged in every semilocal one, while any hybrid's values are single points. The steps lie only four to six rows apart, and wider terraces weren't tried. That, the slab's thinness and its k-mesh can each move a small value by a large part of itself. It is negative where the step's foot binds the adatom more strongly than the terrace does. It wasn't checked against measurements."], "members": [{"member": "Mg", "note": "Its own record lists a doubt.", "PBEsol": -0.885, "r²SCAN+rVV10": -0.9, "RPBE": -0.803}, {"member": "Al", "note": "Its own record lists a doubt.", "PBEsol": -1.2, "r²SCAN+rVV10": -1.186, "RPBE": -1.049}, {"member": "Ti", "note": "Its own record lists a doubt.", "PBEsol": -0.896, "r²SCAN+rVV10": -0.896, "RPBE": -0.781}, {"member": "Cr", "note": "Its own record lists a doubt.", "PBEsol": -1.051, "r²SCAN+rVV10": -0.98, "RPBE": -0.885}, {"member": "Mn", "note": "Its own record lists a doubt.", "PBEsol": -0.99, "r²SCAN+rVV10": -0.951, "RPBE": -0.823}, {"member": "Fe", "note": "Its own record lists a doubt.", "PBEsol": -1.02, "r²SCAN+rVV10": -0.988, "RPBE": -0.85}, {"member": "Co", "note": "Its own record lists a doubt.", "PBEsol": -1.015, "r²SCAN+rVV10": -1.013, "RPBE": -0.841}, {"member": "Ni", "note": "Its own record lists a doubt.", "PBEsol": -1.04, "r²SCAN+rVV10": -0.994, "RPBE": -0.833}, {"member": "Cu", "note": "Its own record lists a doubt.", "PBEsol": -0.875, "r²SCAN+rVV10": -0.882, "RPBE": -0.681}, {"member": "Zn", "note": "Its own record lists a doubt.", "PBEsol": -0.909, "r²SCAN+rVV10": -0.935, "RPBE": -0.718}, {"member": "Zr", "note": "Its own record lists a doubt.", "PBEsol": -1.088, "r²SCAN+rVV10": -1.085, "RPBE": -0.936}, {"member": "Nb", "note": "Its own record lists a doubt.", "PBEsol": -1.154, "r²SCAN+rVV10": -1.135, "RPBE": -0.971}, {"member": "Mo", "note": "Its own record lists a doubt, and the adatom is only metastable on the surface.", "PBEsol": -1.213, "r²SCAN+rVV10": -1.19, "RPBE": -0.998}, {"member": "Ru", "note": "Its own record lists a doubt.", "PBEsol": -1.329, "r²SCAN+rVV10": -1.221, "RPBE": -1.063}, {"member": "Rh", "note": "Its own record lists a doubt.", "PBEsol": -1.303, "r²SCAN+rVV10": -1.213, "RPBE": -1.03}, {"member": "Pd", "note": "Its own record lists a doubt.", "PBEsol": -0.962, "r²SCAN+rVV10": -0.928, "RPBE": -0.704}, {"member": "Ag", "note": "Its own record lists a doubt.", "PBEsol": -0.695, "r²SCAN+rVV10": -0.696, "RPBE": -0.483}, {"member": "In", "note": "Its own record lists a doubt.", "PBEsol": -0.977, "r²SCAN+rVV10": -0.982, "RPBE": -0.725}, {"member": "Sn", "note": "Its own record lists a doubt.", "PBEsol": -1.07, "r²SCAN+rVV10": -1.056, "RPBE": -0.839}, {"member": "Sb", "note": "Its own record lists a doubt.", "PBEsol": -1.05, "r²SCAN+rVV10": -1.002, "RPBE": -0.827}, {"member": "Hf", "note": "Its own record lists a doubt.", "PBEsol": -1.157, "r²SCAN+rVV10": -1.181, "RPBE": -1.005}, {"member": "Ta", "note": "Its own record lists a doubt, and the adatom is only metastable on the surface.", "PBEsol": -1.265, "r²SCAN+rVV10": -1.271, "RPBE": -1.082}, {"member": "W", "note": "Its own record lists a doubt, and the adatom is only metastable on the surface.", "PBEsol": -1.377, "r²SCAN+rVV10": -1.374, "RPBE": -1.163}, {"member": "Ir", "note": "Its own record lists a doubt, and the adatom is only metastable on the surface.", "PBEsol": -1.54, "r²SCAN+rVV10": -1.425, "RPBE": -1.224}, {"member": "Pt", "note": "Its own record lists a doubt.", "PBEsol": -1.234, "r²SCAN+rVV10": -1.188, "RPBE": -0.926}, {"member": "Au", "note": "Its own record lists a doubt.", "PBEsol": -0.81, "r²SCAN+rVV10": -0.798, "RPBE": -0.537}, {"member": "Bi", "note": "Its own record lists a doubt.", "PBEsol": -0.969, "r²SCAN+rVV10": -0.929, "RPBE": -0.757}], "agreement": {"margin": 0.02, "all methods": {"on_each_member's_sign": {"agree": 27, "disagree": 0}, "on_each_pair's_order": {"agree": 293, "disagree": 20, "too_close_to_tell": 38}}, "r²SCAN+rVV10 against PBEsol": {"on_each_member's_sign": {"agree": 27, "disagree": 0}, "on_each_pair's_order": {"agree": 313, "disagree": 3, "too_close_to_tell": 35}, "mean_difference": 0.025, "mean_absolute_difference_as_percent_of_the_mean_size": 2.9, "mean_absolute_difference_in_changes_between_members_as_percent_of_their_mean_size": 19.1}, "RPBE against PBEsol": {"on_each_member's_sign": {"agree": 27, "disagree": 0}, "on_each_pair's_order": {"agree": 304, "disagree": 13, "too_close_to_tell": 34}, "mean_difference": 0.205, "mean_absolute_difference_as_percent_of_the_mean_size": 19.1, "mean_absolute_difference_in_changes_between_members_as_percent_of_their_mean_size": 29.4}}}, {"quantity": "adsorption energy at the step's foot, in eV", "methods_and_checks": ["Plane-wave PAW in the DFT code. Sites and paths were searched on a learned potential that was corrected to each member's first method, and were converged in every semilocal one, while any hybrid's values are single points. The steps lie only four to six rows apart, and wider terraces weren't tried. That, the slab's thinness and its k-mesh can each move a small value by a large part of itself. An adsorption energy is from the clean slab and the free atom, and is negative where the atom binds. Against 26 measured adsorption energies of metal atoms, nearly all on metals, r²SCAN+rVV10's median error is 26% (0.53 eV; always guessing the measured median gives 15%), and it binds too strongly in 21. That misses our mark of 10%."], "members": [{"member": "Mg", "note": "Its own record lists a doubt.", "PBEsol": -3.614, "r²SCAN+rVV10": -3.733, "RPBE": -2.881}, {"member": "Al", "note": "Its own record lists a doubt.", "PBEsol": -5.977, "r²SCAN+rVV10": -5.962, "RPBE": -5.031}, {"member": "Ti", "note": "Its own record lists a doubt.", "PBEsol": -7.995, "r²SCAN+rVV10": -7.132, "RPBE": -6.717}, {"member": "Cr", "note": "Its own record lists a doubt.", "PBEsol": -4.661, "r²SCAN+rVV10": -4.227, "RPBE": -3.622}, {"member": "Mn", "note": "Its own record lists a doubt.", "PBEsol": -4.963, "r²SCAN+rVV10": -4.685, "RPBE": -3.879}, {"member": "Fe", "note": "Its own record lists a doubt.", "PBEsol": -5.73, "r²SCAN+rVV10": -5.277, "RPBE": -4.439}, {"member": "Co", "note": "Its own record lists a doubt.", "PBEsol": -5.456, "r²SCAN+rVV10": -4.852, "RPBE": -4.07}, {"member": "Ni", "note": "Its own record lists a doubt.", "PBEsol": -5.327, "r²SCAN+rVV10": -4.796, "RPBE": -4.034}, {"member": "Cu", "note": "Its own record lists a doubt.", "PBEsol": -4.281, "r²SCAN+rVV10": -4.324, "RPBE": -3.253}, {"member": "Zn", "note": "Its own record lists a doubt.", "PBEsol": -2.916, "r²SCAN+rVV10": -3.045, "RPBE": -1.962}, {"member": "Zr", "note": "Its own record lists a doubt.", "PBEsol": -9.303, "r²SCAN+rVV10": -8.588, "RPBE": -7.869}, {"member": "Nb", "note": "Its own record lists a doubt.", "PBEsol": -8.856, "r²SCAN+rVV10": -8.021, "RPBE": -7.383}, {"member": "Mo", "note": "Its own record lists a doubt, and the adatom is only metastable on the surface.", "PBEsol": -6.955, "r²SCAN+rVV10": -5.824, "RPBE": -5.409}, {"member": "Ru", "note": "Its own record lists a doubt.", "PBEsol": -6.763, "r²SCAN+rVV10": -5.868, "RPBE": -5.09}, {"member": "Rh", "note": "Its own record lists a doubt.", "PBEsol": -6.285, "r²SCAN+rVV10": -5.431, "RPBE": -4.701}, {"member": "Pd", "note": "Its own record lists a doubt.", "PBEsol": -4.648, "r²SCAN+rVV10": -4.627, "RPBE": -3.371}, {"member": "Ag", "note": "Its own record lists a doubt.", "PBEsol": -3.459, "r²SCAN+rVV10": -3.544, "RPBE": -2.435}, {"member": "In", "note": "Its own record lists a doubt.", "PBEsol": -4.716, "r²SCAN+rVV10": -4.75, "RPBE": -3.636}, {"member": "Sn", "note": "Its own record lists a doubt.", "PBEsol": -6.101, "r²SCAN+rVV10": -6.018, "RPBE": -4.933}, {"member": "Sb", "note": "Its own record lists a doubt.", "PBEsol": -6.04, "r²SCAN+rVV10": -5.806, "RPBE": -4.808}, {"member": "Hf", "note": "Its own record lists a doubt.", "PBEsol": -9.415, "r²SCAN+rVV10": -9.102, "RPBE": -7.946}, {"member": "Ta", "note": "Its own record lists a doubt, and the adatom is only metastable on the surface.", "PBEsol": -10.004, "r²SCAN+rVV10": -9.419, "RPBE": -8.385}, {"member": "W", "note": "Its own record lists a doubt, and the adatom is only metastable on the surface.", "PBEsol": -8.717, "r²SCAN+rVV10": -7.85, "RPBE": -7.146}, {"member": "Ir", "note": "Its own record lists a doubt, and the adatom is only metastable on the surface.", "PBEsol": -7.468, "r²SCAN+rVV10": -6.659, "RPBE": -5.732}, {"member": "Pt", "note": "Its own record lists a doubt.", "PBEsol": -6.435, "r²SCAN+rVV10": -6.142, "RPBE": -4.96}, {"member": "Au", "note": "Its own record lists a doubt.", "PBEsol": -4.164, "r²SCAN+rVV10": -4.244, "RPBE": -2.968}, {"member": "Bi", "note": "Its own record lists a doubt.", "PBEsol": -5.602, "r²SCAN+rVV10": -5.3, "RPBE": -4.39}], "agreement": {"margin": 0.02, "all methods": {"on_each_member's_sign": {"agree": 27, "disagree": 0}, "on_each_pair's_order": {"agree": 331, "disagree": 17, "too_close_to_tell": 3}}, "r²SCAN+rVV10 against PBEsol": {"on_each_member's_sign": {"agree": 27, "disagree": 0}, "on_each_pair's_order": {"agree": 334, "disagree": 14, "too_close_to_tell": 3}, "mean_difference": 0.394, "mean_absolute_difference_as_percent_of_the_mean_size": 7.0, "mean_absolute_difference_in_changes_between_members_as_percent_of_their_mean_size": 20.1}, "RPBE against PBEsol": {"on_each_member's_sign": {"agree": 27, "disagree": 0}, "on_each_pair's_order": {"agree": 343, "disagree": 6, "too_close_to_tell": 2}, "mean_difference": 1.29, "mean_absolute_difference_as_percent_of_the_mean_size": 21.0, "mean_absolute_difference_in_changes_between_members_as_percent_of_their_mean_size": 13.3}}}]}